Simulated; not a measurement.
{"property": "formation energy and charge levels of a defect in a 2D semiconductor or insulator", "host": "monolayer SnO (litharge type)", "formula": "SnO", "defect": "Au on a site of O", "symbol": "Au_O", "series": ["Atoms on a site of O, in monolayer SnO, with what is put in changing", "Monolayers with Au on the site of an anion, with the host changing"], "method": "Plane-wave PAW DFT in our DFT code, on a free-standing monolayer that repeats only in its plane, with no symmetry and no vibrations. r²SCAN+rVV10 made 87 rough relaxations in a cell of 64 sites at one k-point, from different sites, remade bonds, random moves and net spins, and from the lowest neutral shapes among 120 relaxations in a learned potential. The search had no starts from the learned potential PET-MAD. In 3,051 other cases its starts gave a neutral form over 0.1 eV (4% of a typical gap) below the other first starts' in 1.0%, and such a form of another defect in 2.4%. That test covered only neutral states. r²SCAN+rVV10 relaxed the lowest few at each charge in the main cell of 100 sites at Γ, and HSE06, which has no dispersion here, relaxed the lowest few of those, and each charge's shape at the next. r²SCAN+rVV10 also tried HSE06's lowest. rev-vdW-DF2 relaxed only r²SCAN+rVV10's lowest, or failing that HSE06's. Each of these three functionals has its own lattice, which is held. Forces were brought under 0.025 eV/Å. The charges from −2 to +2 were tried. The screened hybrid is a single point on HSE06's structure. It is r²SCAN with a share of exact exchange that follows the sheet's calculated screening, from 21% at short range to 100% at long range. Spin–orbit coupling is only in the values that name it, which are single points with any moment along the normal. Each listed charge's lowest state in the main cell was tested by our DFT code's search for lower electronic states. A charged cell is corrected to a lone defect by our own form of the dielectric-slab correction (after Komsa and others, Phys. Rev. X 4, 031044), with r²SCAN+rVV10's static polarisabilities and the far atoms' potentials.", "lab_check_and_known_error": "This kind missed its lab check for levels, sites and ionisation energies, and passed it for the type of doping. The levels were measured by tunnelling in Mo and W dichalcogenides on substrates, while these sheets are free, and are themselves uncertain by 0.1 to 0.35 eV. With spin–orbit shifts added, HSE06's one-electron levels missed 21 measured depths by 0.30 eV on average (14% of the gap, against a mark of 10%), mostly by being shallower, and ordered 87% of clearly different pairs rightly. Its charge transition levels missed 12 by 0.29 eV (15%), the screened hybrid's by 0.27 (14%), and both ordered only 55% rightly. HSE06 had the measured type of doping in 24 of 26 cases, and the site, shape or spin in 10 of 14, some of them measured on thicker crystals, and two hosts' ionisation energies missed by 3% on average. Before doubtful measurements were set aside those were 25 of 29, 10 of 15 and, for three hosts, 6%. No formation energy was checked against a measurement. In r²SCAN+rVV10, and mostly in Mo and W dichalcogenides, a cell about twice as large moved formation energies and levels by 0.02 eV on average (under 1% of the mean energy or gap), though a shallow carrier's can move by 0.2. In that functional VASP repeated 49 formation energies to 0.02 eV on average (0.7% of their mean size), and 99 levels to under 0.01 eV (0.3% of the gap). In 59 cases from across this kind, a search with three times the starts found an HSE06 state that was over 0.1 eV lower (4% of a typical gap) at 10 of 195 charges, by up to 0.85 eV, though at none in a Mo or W dichalcogenide.", "definitions": "A defect counts as named while its guests stay near their sites and no other atom leaves its own by most of a bond. Other defects of the same atoms, such as swaps, weren't searched in full. Charge transition levels are thermodynamic, between the lowest shapes and spins found at each charge, and include the weakly screened energy of charging a sheet in vacuum. Of the band gaps, only the screened hybrid's and G₀W₀'s have that energy too, so a level just beyond another method's edge (a negative depth) can be inside a free sheet's gap. The screened hybrid's depths can be a few tenths of an eV too large, as its gap is mostly wider than G₀W₀'s and lacks spin–orbit coupling. A substrate or a dielectric would narrow the gap, and make donors and acceptors shallower. A carrier spreads over the cell if its mean weight on the outer half of the atoms is over 60% of that on all. A charge that is only such a carrier isn't counted, and a method that doesn't hold a charge has no value for its levels. A defect that is positive at mid-gap acts as a donor, and one that is negative as an acceptor, while a neutral one may still be a deep trap. There two charges are given where a level lies within 0.1 eV, and a neutral defect's spread carrier counts as given up. The screening length is 2π times the in-plane polarisability. One-electron levels are Kohn–Sham eigenvalues above that method's valence band, aligned by the far atoms with no charge correction. They're among the ten bands on either side of the last filled one, less those that spread over the cell. Without spin or spin–orbit coupling each holds two electrons. HSE06's solid reservoirs have r²SCAN+rVV10's cells, which are scaled to its own minimum unless they hold layers, chains or molecules. In a limit that is rich in one of the host's elements, the monolayer sets the other's, and no further compound is considered. A method in which the monolayer is unstable against its elements has no such limits. Heights count from the bent sheet, and nearest atoms are in Å from the defect's middle, with z along the normal. Moments are Hirshfeld's. A small v is a vacancy.", "notes": ["The defects' structures include a slight distortion of the whole sheet.", "Au_O(+1) is counted, in r²SCAN+rVV10 and the runs that start from it, with another shape. There: One Au lies 1.53 Å along the normal from a site of O, with 4 Sn at 2.68 (×2) and 2.92 (×2) Å. From it, that site's other neighbours are 4 O at 3.15 Å. The sheet bends by 0.4 Å across the cell.", "Au_O(0) is counted, in r²SCAN+rVV10 and the runs that start from it, with another shape. There: One Sn lies 0.89 Å outwards and 0.69 Å sideways from a site of Sn, with 2 O at 2.10 and 2.15 Å and 1 Au at 2.74 Å. One O lies 0.79 Å along the normal and 0.57 Å sideways from a site of O, with 3 Sn at 2.09 and 2.12 (×2) Å. From it, that site's other neighbours are 3 O at 2.61 (×2) and 3.02 Å. One O lies 1.09 Å along the normal and 0.70 Å sideways from a site of O, with 3 Sn at 2.10 (×2) and 2.17 Å. From it, that site's other neighbours are 3 O at 2.59, 2.69 and 3.07 Å and 1 Sn at 3.81 Å. One Au lies 0.23 Å along the normal and 0.67 Å sideways from a site of O, with 4 Sn at 2.70, 2.72, 2.74 and 2.80 Å. From it, that site's other neighbours are 2 O at 3.18 and 3.26 Å. The sheet bends by 0.3 Å across the cell.", "Au_O(-2) fits the model of its charge poorly, so its correction is less sure.", "At the charge +2 the atoms ended in HSE06 as another defect than when neutral, or didn't settle, so the levels and the stable charges leave it out.", "The charge -3 wasn't tried, and may be stable too.", "In HSE06 the charge -2 isn't listed as stable, since it's the lowest only at Fermi levels where the perfect sheet itself traps carriers, or within 0.05 eV of those.", "In the screened hybrid the charge -2 is stable over less than 0.15 eV, which is within the method's error."], "host_values": {"lattice_constants_Å": {"HSE06": [3.778], "r²SCAN+rVV10": [3.755], "rev-vdW-DF2": [3.815]}, "bonds_in_HSE06_Å": {"Sn–O": [2.22]}, "band_gap_eV": {"HSE06": 3.99, "screened hybrid": 5.62, "r²SCAN+rVV10": 3.42, "rev-vdW-DF2": 3.05, "r²SCAN+rVV10 with spin–orbit coupling": 3.41, "G₀W₀ from r²SCAN, on HSE06's structure": 5.5}, "valence_band_from_the_vacuum_eV": {"HSE06": -6.1, "screened hybrid": -7.05, "r²SCAN+rVV10": -5.85, "rev-vdW-DF2": -5.58, "r²SCAN+rVV10 with spin–orbit coupling": -5.86}, "static_screening_length_in_r²SCAN+rVV10_Å": 35.6, "carriers_trapped_by_the_perfect_sheet": {"about": "In the same cells and methods, the sheet with no defect was searched for a pair of holes or of electrons that traps itself, from joined atoms and broken bonds, and in HSE06 for a single carrier, from a few distortions. A positive depth means that they are lower trapped than in the band, and a negative one that the state is metastable. No barrier to trapping was calculated, and none of this was checked against a measurement.", "states": [{"carriers": "an electron", "structure_in_HSE06": "Of the host's atoms, these have drawn apart: O–Sn from 2.22 to 3.40 Å (×2). The sheet bends by 0.2 Å across the cell. The largest moment is 0.62 μB, on Sn.", "transition": "(0/-1)", "below_the_conduction_band_eV": {"HSE06": 0.28, "screened hybrid": 0.99}}, {"carriers": "two electrons", "structure_in_HSE06": "Of the host's atoms, these have drawn together: Sn–Sn from 3.78 to 2.96 Å. Of the host's atoms, these have drawn apart: O–Sn from 2.22 to 3.37 Å (×2) and O–Sn from 2.22 to 3.41 Å (×2). The sheet bends by 0.2 Å across the cell.", "transition": "(0/-2)", "below_the_conduction_band_eV": {"HSE06": 0.14, "screened hybrid": 0.84, "r²SCAN+rVV10": -0.21}}, {"carriers": "a hole", "structure_in_HSE06": "No bond is made or broken. The largest moment is 0.52 μB, on Sn.", "transition": "(+1/0)", "above_the_valence_band_eV": {"HSE06": 0.01, "screened hybrid": 0.78}}, {"carriers": "two holes", "structure_in_HSE06": "One O lies 0.25 Å from the sheet's middle plane, with 1 O at 1.45 Å and 2 Sn at 2.18 and 2.20 Å. A site of O is empty, and around it Sn–Sn is 3.74, 3.85, 3.89, 4.02, 4.16 and 4.33 Å, against 3.54 and 3.78 Å in the perfect sheet. Of the host's atoms, these have drawn apart: O–Sn from 2.22 to 2.68 Å and O–Sn from 2.22 to 2.90 Å. The sheet bends by 0.3 Å across the cell.", "transition": "(+2/0)", "above_the_valence_band_eV": {"HSE06": -1.02, "screened hybrid": -0.39, "r²SCAN+rVV10": -1.55}}]}, "formation_energy_eV_per_formula_unit": {"HSE06": -2.35, "r²SCAN+rVV10": -2.63, "rev-vdW-DF2": -2.62}}, "formation_energy_when_neutral_eV": {"caution": "Some of these results are doubtful; see the notes after them.", "from fcc Au and O₂ gas": {"HSE06": 4.8, "r²SCAN+rVV10": 5.25, "rev-vdW-DF2": 4.82}, "on the two limits": "They are lower bounds, since a guest's own compounds with the host's elements may form first, which can raise them by several eV.", "Sn-rich, with Au from fcc Au": {"HSE06": 2.45, "r²SCAN+rVV10": 2.62, "rev-vdW-DF2": 2.19}, "O-rich, with Au from fcc Au": {"HSE06": 4.8, "r²SCAN+rVV10": 5.25, "rev-vdW-DF2": 4.82}, "notes_on_the_results": {"caution": ["At the charge 0, r²SCAN+rVV10 has another shape or spin than HSE06, and rev-vdW-DF2 starts from that."]}}, "charge_with_the_Fermi_level_at_mid_gap": {"HSE06": "0", "screened hybrid": "0", "r²SCAN+rVV10": "0", "rev-vdW-DF2": "0"}, "charges_stable_within_the_gap": {"HSE06": [1, 0, -1], "screened hybrid": [1, 0, -1, -2]}, "charge_transition_levels": [{"transition": "(+1/0)", "from_the_vacuum_eV": {"HSE06": -4.28, "screened hybrid": -4.53, "r²SCAN+rVV10": -4.49, "rev-vdW-DF2": -4.25, "r²SCAN+rVV10 with spin–orbit coupling": -4.56}, "above_the_valence_band_eV": {"HSE06": 1.82, "screened hybrid": 2.53, "r²SCAN+rVV10": 1.36, "rev-vdW-DF2": 1.33, "r²SCAN+rVV10 with spin–orbit coupling": 1.3}, "below_the_conduction_band_eV": {"HSE06": 2.17, "screened hybrid": 3.09, "r²SCAN+rVV10": 2.06, "rev-vdW-DF2": 1.72, "r²SCAN+rVV10 with spin–orbit coupling": 2.11}, "notes_on_the_results": {"caution": ["At the charge +1, r²SCAN+rVV10 has another shape or spin than HSE06, and rev-vdW-DF2 starts from that. At the charge 0, r²SCAN+rVV10 has another shape or spin than HSE06, and rev-vdW-DF2 starts from that."]}}, {"transition": "(0/-1)", "caution": "Some of these results are doubtful; see the notes after them.", "from_the_vacuum_eV": {"HSE06": -3.45, "screened hybrid": -3.56, "r²SCAN+rVV10": -3.49, "rev-vdW-DF2": -3.45, "r²SCAN+rVV10 with spin–orbit coupling": -3.54}, "above_the_valence_band_eV": {"HSE06": 2.65, "screened hybrid": 3.5, "r²SCAN+rVV10": 2.36, "rev-vdW-DF2": 2.13, "r²SCAN+rVV10 with spin–orbit coupling": 2.32}, "below_the_conduction_band_eV": {"HSE06": 1.34, "screened hybrid": 2.12, "r²SCAN+rVV10": 1.05, "rev-vdW-DF2": 0.92, "r²SCAN+rVV10 with spin–orbit coupling": 1.09}, "notes_on_the_results": {"caution": ["At the charge 0, r²SCAN+rVV10 has another shape or spin than HSE06, and rev-vdW-DF2 starts from that."]}}, {"transition": "(-1/-2)", "from_the_vacuum_eV": {"HSE06": -2.42, "screened hybrid": -2.51, "r²SCAN+rVV10": -2.48, "rev-vdW-DF2": -2.32, "r²SCAN+rVV10 with spin–orbit coupling": -2.51}, "above_the_valence_band_eV": {"HSE06": 3.68, "screened hybrid": 4.54, "r²SCAN+rVV10": 3.37, "rev-vdW-DF2": 3.26, "r²SCAN+rVV10 with spin–orbit coupling": 3.35}, "below_the_conduction_band_eV": {"HSE06": 0.31, "screened hybrid": 1.08, "r²SCAN+rVV10": 0.05, "rev-vdW-DF2": -0.21, "r²SCAN+rVV10 with spin–orbit coupling": 0.06}, "notes_on_the_results": {"caution": ["In HSE06 and the screened hybrid the perfect sheet's own level for trapped electrons is deeper than this one or within 0.2 eV of it, so in this step the defect holds them little better, if at all."]}}], "agreement_of_the_methods": "HSE06, r²SCAN+rVV10 and rev-vdW-DF2 agree on the sign of the formation energy from the elements, and span 0.45 eV, or 9% of the largest. HSE06, screened hybrid, r²SCAN+rVV10 and rev-vdW-DF2 agree on its charge at mid-gap. From the vacuum, the 4 functionals' (+1/0) levels span 0.28 eV, or 7% of HSE06's gap. From the vacuum, the 4 functionals' (0/-1) levels span 0.11 eV, or 3% of HSE06's gap. From the vacuum, the 4 functionals' (-1/-2) levels span 0.19 eV, or 5% of HSE06's gap.", "states": [{"charge": 1, "method": "HSE06", "net_spin_μB": 0, "structure": "One O lies 0.73 Å along the normal and 0.64 Å sideways from a site of O, with 3 Sn at 2.08 (×2) and 2.12 Å. From it, that site's other neighbours are 1 Sn at 3.79 Å. One Au lies 1.80 Å along the normal and 1.36 Å sideways from a site of O, with 4 Sn at 2.66, 2.84, 2.91 and 3.07 Å. From it, that site's other neighbours are 1 Sn at 4.31 Å. Those two sites are 2.67 Å apart, in one plane of atoms. Of the host's atoms, these have drawn apart: O–Sn from 2.22 to 2.78 Å. The sheet bends by 0.1 Å across the cell.", "Bader_charges_e": ["O -1.34", "Au -0.56"], "one_electron_levels_in_the_gap_eV": {"HSE06": ["0.37: filled, 61% on Sn, 23% on O, 16% on Au", "2.71: empty, 63% on Sn, 20% on O, 18% on Au", "3.01: empty, 57% on Sn, 22% on Au, 21% on O", "3.34: empty, 61% on Sn, 24% on O, 15% on Au", "3.72: empty, 67% on Sn, 26% on O, 6% on Au", "3.81: empty, 68% on Sn, 27% on O, 5% on Au", "3.90: empty, 68% on Sn, 30% on O"], "r²SCAN+rVV10 with spin–orbit coupling": ["1.95 (×2): empty", "2.29 (×2): empty", "2.76 (×2): empty", "3.23 (×2): empty"]}, "charge_correction_eV": 0.77, "nearest_atoms": ["O -1.24 1.19 -0.70", "Au -0.04 -0.43 1.88", "Sn -0.52 -0.75 -0.90", "Sn -2.48 1.20 0.97", "Sn 3.09 -0.64 -1.08", "Sn -0.72 3.19 -1.15", "O 2.82 -2.19 0.25", "O 0.91 3.00 0.30", "O 2.88 1.09 0.23", "O -2.55 3.26 0.16", "Sn 1.59 1.67 1.78", "Sn 1.29 -2.98 1.47", "O -2.44 -1.16 -0.20", "O -0.44 -3.03 0.23", "O -4.25 1.05 -0.17"], "next_states_found": [{"higher_by_eV": {"HSE06": 0.08}, "net_spin_μB": 0, "structure": "One Au lies 1.60 Å along the normal from a site of O, with 4 Sn at 2.70 (×2) and 2.97 (×2) Å. Around a taken site of O, Sn–Sn has closed from 3.78 to 3.29 Å. The sheet bends by 0.4 Å across the cell."}]}, {"charge": 0, "method": "HSE06", "net_spin_μB": 1, "structure": "One Sn lies 0.74 Å outwards and 0.99 Å sideways from a site of Sn, with 2 O at 2.13 Å, 1 Au at 2.70 Å and 1 Sn at 3.32 Å. From it, that site's other neighbours are 1 O at 3.93 Å. One Au lies 1.25 Å along the normal and 0.63 Å sideways from a site of O, with 4 Sn at 2.70, 2.77, 2.83 and 2.90 Å. Those two sites are 2.22 Å apart. The sheet bends by 0.3 Å across the cell.", "largest_moments_μB": ["Sn 0.36", "Au 0.14", "Sn 0.09", "Sn 0.07", "Sn 0.06"], "Bader_charges_e": ["Sn +0.99", "Au -0.71"], "one_electron_levels_in_the_gap_eV": {"HSE06": ["0.07: up, filled, 60% on Sn, 39% on O", "1.68: up, filled, 66% on Sn, 17% on O, 16% on Au", "3.02: up, empty, 63% on Sn, 19% on O, 17% on Au", "3.16: up, empty, 54% on Sn, 24% on O, 22% on Au", "3.75: up, empty, 70% on Sn, 27% on O", "3.87: up, empty, 70% on Sn, 27% on O", "0.07: down, filled, 60% on Sn, 40% on O", "0.16: down, filled, 59% on Sn, 26% on O, 16% on Au", "2.57: down, empty, 66% on Sn, 17% on Au, 17% on O", "3.18: down, empty, 64% on Sn, 20% on O, 16% on Au", "3.28: down, empty, 54% on Sn, 25% on O, 22% on Au", "3.82: down, empty, 70% on Sn, 27% on O", "3.92: down, empty, 71% on Sn, 28% on O"], "r²SCAN+rVV10 with spin–orbit coupling": ["0.09: filled", "1.37: filled", "2.04: empty", "2.55: empty", "2.65: empty", "2.74: empty", "2.82: empty", "3.22: empty", "3.28 (×2): empty", "3.31: empty", "3.39: empty"]}, "nearest_atoms": ["Sn 0.37 1.56 2.06", "Au -0.47 -0.91 1.35", "Sn 1.66 -1.08 -0.61", "O 1.83 1.02 0.59", "O -0.33 2.70 0.40", "Sn -1.78 -1.39 -1.11", "O 1.83 -3.12 0.12", "Sn 0.04 -3.63 1.34", "O -2.28 0.60 -0.68", "O -1.73 -3.68 0.16", "Sn -0.10 4.74 1.25", "Sn 1.81 2.57 -0.91", "Sn -3.51 0.56 1.02"], "next_states_found": [{"higher_by_eV": {"HSE06": 0.01}, "net_spin_μB": 1, "structure": "One Sn lies 1.04 Å outwards and 0.91 Å sideways from a site of Sn, with 2 O at 2.08 and 2.16 Å and 1 Au at 2.73 Å. From it, that site's other neighbours are 1 O at 3.94 Å. One O lies 1.18 Å along the normal and 0.92 Å sideways from a site of O, with 3 Sn at 2.08 (×2) and 2.16 Å. From it, that site's other neighbours are 1 Sn at 3.71 Å. One Au lies 0.87 Å along the normal and 0.57 Å sideways from a site of O, with 4 Sn at 2.73 and 2.79 (×3) Å. The sheet bends by 0.4 Å across the cell."}]}, {"charge": -1, "method": "HSE06", "net_spin_μB": 0, "structure": "One Sn lies 0.77 Å outwards and 1.07 Å sideways from a site of Sn, with 2 O at 2.22 and 2.24 Å, 1 Au at 2.67 Å and 1 Sn at 3.32 Å. From it, that site's other neighbours are 1 O at 3.95 Å. One Au lies 1.21 Å along the normal and 0.57 Å sideways from a site of O, with 4 Sn at 2.67, 2.73, 2.82 and 2.89 Å. Those two sites are 2.22 Å apart. The sheet bends by 0.2 Å across the cell.", "Bader_charges_e": ["Sn +0.74", "Au -0.81"], "one_electron_levels_in_the_gap_eV": {"HSE06": ["0.11: filled, 59% on Sn, 40% on O", "0.28: filled, 58% on Sn, 25% on O, 17% on Au", "1.98: filled, 68% on Sn, 17% on Au, 16% on O", "3.32: empty, 66% on Sn, 20% on O, 14% on Au", "3.37: empty, 58% on Sn, 24% on O, 18% on Au", "3.81: empty, 69% on Sn, 26% on O, 5% on Au"], "r²SCAN+rVV10 with spin–orbit coupling": ["0.14 (×2): filled", "0.22 (×2): filled", "1.76 (×2): filled", "2.78 (×2): empty", "2.91 (×2): empty", "3.28 (×2): empty"]}, "charge_correction_eV": 0.72, "nearest_atoms": ["Sn 0.48 1.54 2.06", "Au -0.41 -0.86 1.30", "Sn 1.61 -1.17 -0.74", "O 1.78 0.88 0.37", "Sn -1.84 -1.45 -1.05", "O -0.30 2.71 0.34", "Sn -0.06 -3.57 1.27", "O 1.81 -3.25 0.06", "O -2.31 0.57 -0.57", "O -1.90 -3.74 0.15", "Sn -0.15 4.70 1.26", "Sn 1.70 2.59 -0.94", "Sn 3.71 0.77 1.35", "Sn -3.55 0.53 1.11"], "next_states_found": [{"higher_by_eV": {"HSE06": 0.02}, "net_spin_μB": 0, "structure": "One Sn lies 1.12 Å outwards and 0.91 Å sideways from a site of Sn, with 2 O at 2.13 and 2.26 Å and 1 Au at 2.69 Å. From it, that site's other neighbours are 1 O at 3.96 Å. One O lies 1.25 Å along the normal and 1.00 Å sideways from a site of O, with 3 Sn at 2.07 and 2.12 (×2) Å. From it, that site's other neighbours are 1 Sn at 3.82 Å. One Au lies 0.96 Å along the normal and 0.63 Å sideways from a site of O, with 4 Sn at 2.69, 2.74, 2.80 and 2.82 Å. The sheet bends by 0.4 Å across the cell."}, {"higher_by_eV": {"HSE06": 0.04}, "net_spin_μB": 0, "structure": "One Sn lies 1.13 Å outwards and 1.21 Å sideways from a site of Sn, with 1 O at 2.25 Å, 1 Au at 2.71 Å and 1 Sn at 3.03 Å. From it, that site's other neighbours are 2 O at 3.57 and 3.94 Å. One Au lies 1.07 Å along the normal and 0.52 Å sideways from a site of O, with 4 Sn at 2.71, 2.75, 2.82 and 2.87 Å. Those two sites are 2.22 Å apart. The sheet bends by 0.2 Å across the cell."}]}, {"charge": -2, "method": "HSE06", "net_spin_μB": 1, "structure": "One O lies 0.71 Å along the normal and 0.70 Å sideways from a site of O, with 3 Sn at 2.07 and 2.12 (×2) Å. From it, that site's other neighbours are 1 Sn at 3.13 Å. One Sn lies 1.13 Å outwards and 1.08 Å sideways from a site of Sn, with 1 O at 2.28 Å, 1 Au at 2.68 Å and 1 Sn at 3.23 Å. From it, that site's other neighbours are 2 O at 3.68 and 3.79 Å. One Au lies 1.12 Å along the normal and 0.56 Å sideways from a site of O, with 4 Sn at 2.68, 2.70 and 2.87 (×2) Å. The sheet bends by 0.1 Å across the cell.", "largest_moments_μB": ["Sn 0.53", "Sn 0.13", "Sn 0.08"], "Bader_charges_e": ["O -1.35", "Sn +0.24", "Au -0.83"], "one_electron_levels_in_the_gap_eV": {"HSE06": ["0.04 (×2): up, filled, 60% on Sn, 39% on O", "0.07: up, filled, 60% on Sn, 39% on O", "0.28: up, filled, 58% on Sn, 26% on O, 16% on Au", "1.78: up, filled, 70% on Sn, 16% on Au, 14% on O", "2.03: up, filled, 79% on Sn, 16% on O, 5% on Au", "3.25: up, empty, 66% on Sn, 20% on O, 14% on Au", "3.53: up, empty, 58% on Sn, 24% on O, 18% on Au", "3.72: up, empty, 75% on Sn, 23% on O", "0.04 (×2): down, filled, 60% on Sn, 39% on O", "0.07: down, filled, 61% on Sn, 39% on O", "0.10: down, filled, 60% on Sn, 39% on O", "0.32: down, filled, 58% on Sn, 25% on O, 16% on Au", "1.90: down, filled, 70% on Sn, 17% on Au, 14% on O", "3.14: down, empty, 69% on Sn, 20% on O, 11% on Au", "3.29: down, empty, 67% on Sn, 20% on O, 13% on Au", "3.69: down, empty, 66% on Sn, 24% on O, 10% on Au", "3.78: down, empty, 75% on Sn, 23% on O"], "r²SCAN+rVV10 with spin–orbit coupling": ["0.05 (×4): filled", "0.10 (×3): filled", "0.15: filled", "0.24 (×2): filled", "1.61: filled", "1.71: filled", "1.85: filled", "2.66: empty", "2.79: empty", "2.82: empty", "3.14: empty", "3.26 (×2): empty", "3.31: empty"]}, "charge_correction_eV": 2.9, "nearest_atoms": ["O 4.01 -0.03 0.78", "Sn -3.44 0.12 -2.27", "Au -1.04 -0.02 -1.08", "Sn -0.35 -1.75 1.09", "Sn -0.37 1.70 1.11", "Sn 5.25 -0.03 -0.88", "Sn 1.65 -0.03 -1.28", "Sn 3.51 1.96 1.32", "Sn 3.52 -2.01 1.33", "O 1.97 1.71 -0.10", "O 1.98 -1.77 -0.10", "O -4.47 -0.02 -0.24", "O 5.33 -2.16 0.02", "O 5.33 2.11 0.02", "O -2.35 -2.17 0.55", "O -2.38 2.14 0.61", "O 7.08 -0.02 0.28", "Sn -6.50 -0.03 -1.24", "Sn -2.39 3.34 -1.13", "Sn -2.35 -3.40 -1.15"], "next_states_found": [{"higher_by_eV": {"HSE06": 0.15}, "net_spin_μB": 1, "structure": "One O lies 0.63 Å along the normal and 0.67 Å sideways from a site of O, with 3 Sn at 2.10 and 2.13 (×2) Å. From it, that site's other neighbours are 1 Sn at 3.53 Å. One Sn lies 0.26 Å outwards and 1.17 Å sideways from a site of Sn, with 2 O at 2.11 and 2.15 Å, 1 Au at 2.68 Å and 2 Sn at 3.03 and 3.26 Å. One O lies 0.95 Å along the normal and 0.69 Å sideways from a site of O, with 3 Sn at 2.07, 2.10 and 2.13 Å. One Au lies 1.26 Å along the normal and 0.54 Å sideways from a site of O, with 4 Sn at 2.68, 2.70, 2.82 and 2.93 Å. Of the host's atoms, these have drawn apart: O–Sn from 2.22 to 2.72 Å, O–Sn from 2.22 to 2.79 Å, O–Sn from 2.22 to 2.95 Å and O–Sn from 2.22 to 3.28 Å. The sheet bends by 0.3 Å across the cell."}, {"higher_by_eV": {"HSE06": 0.33}, "net_spin_μB": 1, "structure": "One Sn lies 0.68 Å outwards and 0.97 Å sideways from a site of Sn, with 2 O at 2.23 and 2.25 Å, 1 Au at 2.66 Å and 1 Sn at 3.33 Å. From it, that site's other neighbours are 1 O at 3.86 Å. One O lies 0.68 Å along the normal and 0.67 Å sideways from a site of O, with 3 Sn at 2.10 (×2) and 2.12 Å. From it, that site's other neighbours are 1 Sn at 2.99 Å. One Au lies 1.40 Å along the normal and 0.45 Å sideways from a site of O, with 4 Sn at 2.66, 2.69, 2.91 and 2.95 Å. Around a taken site of O, Sn–Sn has closed from 3.78 to 3.29 Å. Of the host's atoms, these have drawn apart: O–Sn from 2.22 to 2.71 Å. The sheet bends by 0.3 Å across the cell."}]}], "lowest_neutral_shapes_of_the_search": [{"method": "r²SCAN+rVV10, roughly, in the small cell", "above_the_lowest_eV": 0.0, "net_spin_μB": 1, "structure": "One Sn lies 0.95 Å outwards and 0.63 Å sideways from a site of Sn, with 2 O at 2.10 and 2.16 Å and 1 Au at 2.73 Å. From it, that site's other neighbours are 1 O at 3.80 Å. One O lies 1.11 Å along the normal and 0.67 Å sideways from a site of O, with 3 Sn at 2.10 (×2) and 2.17 Å. From it, that site's other neighbours are 3 O at 2.59, 2.69 and 3.06 Å and 1 Sn at 3.81 Å. One Au lies 0.24 Å along the normal and 0.65 Å sideways from a site of O, with 4 Sn at 2.71, 2.73 (×2) and 2.79 Å. From it, that site's other neighbours are 3 O at 2.91, 3.18 and 3.25 Å. The sheet bends by 0.3 Å across the cell."}, {"method": "r²SCAN+rVV10, roughly, in the small cell", "above_the_lowest_eV": 0.07, "net_spin_μB": 1, "structure": "One Sn lies 0.74 Å outwards and 0.93 Å sideways from a site of Sn, with 2 O at 2.14 and 2.16 Å, 1 Au at 2.67 Å and 1 Sn at 3.28 Å. From it, that site's other neighbours are 1 O at 3.98 Å. One Au lies 1.08 Å along the normal and 0.68 Å sideways from a site of O, with 5 Sn at 2.67, 2.74, 2.76, 2.89 and 3.27 Å. From it, that site's other neighbours are 4 O at 2.98, 3.00, 3.11 and 3.37 Å. Those two sites are 2.21 Å apart. The sheet bends by 0.3 Å across the cell."}, {"method": "r²SCAN+rVV10, roughly, in the small cell", "above_the_lowest_eV": 0.11, "net_spin_μB": 1, "structure": "One Au lies 1.75 Å along the normal and 0.05 Å sideways from a site of O, with 4 Sn at 2.67 (×2), 3.14 and 3.20 Å. From it, that site's other neighbours are 4 O at 3.23 (×2) and 3.26 (×2) Å. Of the host's atoms, these have drawn together: Sn–Sn from 3.76 to 3.19 Å. The sheet bends by 0.3 Å across the cell."}], "run_times": ["r²SCAN+rVV10 single point in our DFT code (64 atoms): 26 s on 4 vCPUs (AMD EPYC).", "r²SCAN+rVV10 rough relaxations of the search, up to eight in turn, in our DFT code, 17 runs (64 atoms): 193 to 5,125 s each on 4 vCPUs (AMD EPYC 9755).", "relaxations with a learned potential, and not DFT (64 atoms): 8 s on one shared H100.", "r²SCAN+rVV10 single point in our DFT code, 7 runs (100 atoms): 32 to 162 s each on 16 vCPUs (AMD EPYC, AMD EPYC 9755, Intel Xeon 6975P-C).", "r²SCAN+rVV10 relaxation in our DFT code, 17 runs (100 atoms): 140 to 536 s each on 16 vCPUs (AMD EPYC 9755, Intel Xeon 6975P-C).", "HSE06 single point in our DFT code (100 atoms): 16 s on one H200.", "HSE06 relaxation in our DFT code, 25 runs (100 atoms): 12 to 114 s each on one H100.", "HSE06 search for a lower electronic state in our DFT code, 9 runs (100 atoms): 32 to 52 s each on one H100.", "r²SCAN+rVV10 search for a lower electronic state in our DFT code, 10 runs (100 atoms): 291 to 712 s each on 16 vCPUs (AMD EPYC 9755, Intel Xeon 6975P-C).", "screened hybrid single point in our DFT code (100 atoms): 31 s on one H200.", "screened hybrid single point with a search for a lower electronic state in our DFT code, 5 runs (100 atoms): 43 to 112 s each on one H100.", "rev-vdW-DF2 single point in our DFT code (100 atoms): 28 s on 16 vCPUs (AMD EPYC).", "rev-vdW-DF2 relaxation with a search for a lower electronic state in our DFT code, 5 runs (100 atoms): 120 to 466 s each on 16 vCPUs (AMD EPYC 9755).", "r²SCAN+rVV10 spin–orbit single point in our DFT code (100 atoms): 14 s on one H100.", "r²SCAN+rVV10 spin–orbit single point with a search for a lower electronic state in our DFT code, 5 runs (100 atoms): 17 to 31 s each on one H100."]}